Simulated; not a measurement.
{"series": "a proton's hop in amorphous In₃GaZn₂O₈, towards the channel's middle, in a stack of amorphous HfO₂ on amorphous In₃GaZn₂O₈, by its depth at interface 1, amorphous In₃GaZn₂O₈ under amorphous HfO₂", "what_changes": "its depth, and with it the local bonds and strain, which differ from site to site", "about": "These values are gathered from the members' own records, and the series may have further members that aren't given here. A pair of members is compared in the methods that have both. The methods disagree on it if two put it in opposite orders, each by more than any stated margin, and it's otherwise too close to tell if one is within that margin. Signs are counted likewise. A percentage is null where the mean size is within the margin. Agreement between methods doesn't show that they're right.", "quantities": [{"quantity": "the barrier from the start, in eV", "methods_and_checks": ["Plane-wave PAW DFT, with waves that fade out about a cutoff of 510 eV and end at 561, the one k-point (¼, ¼, ¼) and 0.01 eV of Gaussian smearing. A learned potential proposed each route, and r²SCAN and HSE06 each relaxed its ends and its elastic band, unless a member's note says otherwise. The other hybrids are single points on HSE06's path, and the other functionals on r²SCAN's. Each member has its own lowest route, so the partner atoms can differ, as well as what the series changes. A route has a start and an end. Each is this route's own local minimum, with the reactants or the products side by side, and their lowest form can lie well under it. Against 10 measured activation energies of H₂'s reaction with dangling bonds and of the H's loss, with zero-point terms, HSE06 was 0.35 eV off on average (16% of their size). That missed our marks, but beat predicting no change between like cases. The others' mean misses were: HISS 0.36 eV (17%), r²SCAN 0.39 eV (18%). At the Si and Ge of a channel, its barriers counted from H₂ in the gas were on average 0.33 eV too low (21%), and its energies to free an H atom 0.48 eV too high (18%). Some of the measured barriers count from H₂ dissolved in the oxide, which could move that first error by 0.1 eV (6%) either way. Those are all in Si, SiGe, SiC or SiO₂, and no other material's, passivant's or step's energy was checked."], "members": [{"member": "at a depth of 0.5 Å (O257, which was bonded to one Ga, one Hf and one Zn)", "note": "In r²SCAN another route's start, with the reactants placed otherwise, lies 0.37 eV under this one's, so the barrier from there is that much higher.", "HSE06": 0.19, "HISS": 0.27, "r²SCAN": 0.15}, {"member": "at a depth of 1.7 Å (O191, which was bonded to two In, one Ga and one Zn)", "note": "In r²SCAN another route's end, with the products placed otherwise, lies 0.73 eV under this one's, so the barrier from there is that much higher.", "HSE06": 0.78, "HISS": 0.79, "r²SCAN": 0.79}, {"member": "at a depth of 2.5 Å (O114, which was bonded to three In and one Zn)", "HSE06": 0.28, "HISS": 0.32, "r²SCAN": 0.29}, {"member": "at a depth of 4.0 Å (O249, which was bonded to three In and one Zn)", "note": "In r²SCAN another route's end, with the products placed otherwise, lies 0.11 eV under this one's, so the barrier from there is that much higher. The two paths differ in whether In5–O260 changes, so some of the functionals' spread may come from that.", "HSE06": 0.21, "HISS": 0.28, "r²SCAN": 0.22}, {"member": "at a depth of 6.4 Å (O65, which was bonded to two In, one Ga and one Zn)", "note": "In HSE06 the program warned that an end may lie above its minimum, which would make the barrier from it too low. In HSE06 and r²SCAN an atom over 5 Å away moves by over 0.4 Å between the ends, so the energies may include a change in the stack itself. The two paths differ in whether In25–O65 and In5–O260 change, so some of the functionals' spread may come from that.", "HSE06": 0.36, "HISS": 0.45, "r²SCAN": 0.32}], "agreement": {"margin": 0.05, "all methods": {"on_each_member's_sign": {"agree": 5, "disagree": 0}, "on_each_pair's_order": {"agree": 6, "disagree": 0, "too_close_to_tell": 4}}, "HISS against HSE06": {"on_each_member's_sign": {"agree": 5, "disagree": 0}, "on_each_pair's_order": {"agree": 7, "disagree": 0, "too_close_to_tell": 3}, "mean_difference": 0.058, "mean_absolute_difference_as_percent_of_the_mean_size": 15.9, "mean_absolute_difference_in_changes_between_members_as_percent_of_their_mean_size": 15.0}, "r²SCAN against HSE06": {"on_each_member's_sign": {"agree": 5, "disagree": 0}, "on_each_pair's_order": {"agree": 8, "disagree": 0, "too_close_to_tell": 2}, "mean_difference": -0.01, "mean_absolute_difference_as_percent_of_the_mean_size": 6.0, "mean_absolute_difference_in_changes_between_members_as_percent_of_their_mean_size": 11.3}}}, {"quantity": "the reverse barrier, in eV", "methods_and_checks": ["Plane-wave PAW DFT, with waves that fade out about a cutoff of 510 eV and end at 561, the one k-point (¼, ¼, ¼) and 0.01 eV of Gaussian smearing. A learned potential proposed each route, and r²SCAN and HSE06 each relaxed its ends and its elastic band, unless a member's note says otherwise. The other hybrids are single points on HSE06's path, and the other functionals on r²SCAN's. Each member has its own lowest route, so the partner atoms can differ, as well as what the series changes. A route has a start and an end. Each is this route's own local minimum, with the reactants or the products side by side, and their lowest form can lie well under it. Against 10 measured activation energies of H₂'s reaction with dangling bonds and of the H's loss, with zero-point terms, HSE06 was 0.35 eV off on average (16% of their size). That missed our marks, but beat predicting no change between like cases. The others' mean misses were: HISS 0.36 eV (17%), r²SCAN 0.39 eV (18%). At the Si and Ge of a channel, its barriers counted from H₂ in the gas were on average 0.33 eV too low (21%), and its energies to free an H atom 0.48 eV too high (18%). Some of the measured barriers count from H₂ dissolved in the oxide, which could move that first error by 0.1 eV (6%) either way. Those are all in Si, SiGe, SiC or SiO₂, and no other material's, passivant's or step's energy was checked."], "members": [{"member": "at a depth of 0.5 Å (O257, which was bonded to one Ga, one Hf and one Zn)", "note": "In r²SCAN another route's start, with the reactants placed otherwise, lies 0.37 eV under this one's, so the barrier from there is that much higher.", "HSE06": 0.68, "HISS": 0.82, "r²SCAN": 0.61}, {"member": "at a depth of 1.7 Å (O191, which was bonded to two In, one Ga and one Zn)", "note": "In r²SCAN another route's end, with the products placed otherwise, lies 0.73 eV under this one's, so the barrier from there is that much higher.", "HSE06": 0.47, "HISS": 0.53, "r²SCAN": 0.43}, {"member": "at a depth of 2.5 Å (O114, which was bonded to three In and one Zn)", "HSE06": 0.84, "HISS": 0.87, "r²SCAN": 0.87}, {"member": "at a depth of 4.0 Å (O249, which was bonded to three In and one Zn)", "note": "In r²SCAN another route's end, with the products placed otherwise, lies 0.11 eV under this one's, so the barrier from there is that much higher. The two paths differ in whether In5–O260 changes, so some of the functionals' spread may come from that.", "HSE06": 0.47, "HISS": 0.5, "r²SCAN": 0.44}, {"member": "at a depth of 6.4 Å (O65, which was bonded to two In, one Ga and one Zn)", "note": "In HSE06 the program warned that an end may lie above its minimum, which would make the barrier from it too low. In HSE06 and r²SCAN an atom over 5 Å away moves by over 0.4 Å between the ends, so the energies may include a change in the stack itself. The two paths differ in whether In25–O65 and In5–O260 change, so some of the functionals' spread may come from that.", "HSE06": 0.02, "HISS": 0.03, "r²SCAN": 0.04}], "agreement": {"margin": 0.05, "all methods": {"on_each_member's_sign": {"agree": 4, "disagree": 0, "too_close_to_tell": 1}, "on_each_pair's_order": {"agree": 8, "disagree": 0, "too_close_to_tell": 2}}, "HISS against HSE06": {"on_each_member's_sign": {"agree": 4, "disagree": 0, "too_close_to_tell": 1}, "on_each_pair's_order": {"agree": 8, "disagree": 0, "too_close_to_tell": 2}, "mean_difference": 0.054, "mean_absolute_difference_as_percent_of_the_mean_size": 10.9, "mean_absolute_difference_in_changes_between_members_as_percent_of_their_mean_size": 15.7}, "r²SCAN against HSE06": {"on_each_member's_sign": {"agree": 4, "disagree": 0, "too_close_to_tell": 1}, "on_each_pair's_order": {"agree": 9, "disagree": 0, "too_close_to_tell": 1}, "mean_difference": -0.018, "mean_absolute_difference_as_percent_of_the_mean_size": 7.7, "mean_absolute_difference_in_changes_between_members_as_percent_of_their_mean_size": 14.1}}}, {"quantity": "the reaction energy, in eV", "methods_and_checks": ["Plane-wave PAW DFT, with waves that fade out about a cutoff of 510 eV and end at 561, the one k-point (¼, ¼, ¼) and 0.01 eV of Gaussian smearing. A learned potential proposed each route, and r²SCAN and HSE06 each relaxed its ends and its elastic band, unless a member's note says otherwise. The other hybrids are single points on HSE06's path, and the other functionals on r²SCAN's. Each member has its own lowest route, so the partner atoms can differ, as well as what the series changes. A route has a start and an end. Each is this route's own local minimum, with the reactants or the products side by side, and their lowest form can lie well under it. Against 10 measured activation energies of H₂'s reaction with dangling bonds and of the H's loss, with zero-point terms, HSE06 was 0.35 eV off on average (16% of their size). That missed our marks, but beat predicting no change between like cases. The others' mean misses were: HISS 0.36 eV (17%), r²SCAN 0.39 eV (18%). At the Si and Ge of a channel, its barriers counted from H₂ in the gas were on average 0.33 eV too low (21%), and its energies to free an H atom 0.48 eV too high (18%). Some of the measured barriers count from H₂ dissolved in the oxide, which could move that first error by 0.1 eV (6%) either way. Those are all in Si, SiGe, SiC or SiO₂, and no other material's, passivant's or step's energy was checked."], "members": [{"member": "at a depth of 0.5 Å (O257, which was bonded to one Ga, one Hf and one Zn)", "note": "In r²SCAN another route's start, with the reactants placed otherwise, lies 0.37 eV under this one's, so the barrier from there is that much higher.", "HSE06": -0.49, "HISS": -0.55, "r²SCAN": -0.46}, {"member": "at a depth of 1.7 Å (O191, which was bonded to two In, one Ga and one Zn)", "note": "In r²SCAN another route's end, with the products placed otherwise, lies 0.73 eV under this one's, so the barrier from there is that much higher.", "HSE06": 0.31, "HISS": 0.26, "r²SCAN": 0.36}, {"member": "at a depth of 2.5 Å (O114, which was bonded to three In and one Zn)", "HSE06": -0.56, "HISS": -0.55, "r²SCAN": -0.59}, {"member": "at a depth of 4.0 Å (O249, which was bonded to three In and one Zn)", "note": "In r²SCAN another route's end, with the products placed otherwise, lies 0.11 eV under this one's, so the barrier from there is that much higher. The two paths differ in whether In5–O260 changes, so some of the functionals' spread may come from that.", "HSE06": -0.26, "HISS": -0.22, "r²SCAN": -0.22}, {"member": "at a depth of 6.4 Å (O65, which was bonded to two In, one Ga and one Zn)", "note": "In HSE06 the program warned that an end may lie above its minimum, which would make the barrier from it too low. In HSE06 and r²SCAN an atom over 5 Å away moves by over 0.4 Å between the ends, so the energies may include a change in the stack itself. The two paths differ in whether In25–O65 and In5–O260 change, so some of the functionals' spread may come from that.", "HSE06": 0.34, "HISS": 0.43, "r²SCAN": 0.28}], "agreement": {"margin": 0.05, "all methods": {"on_each_member's_sign": {"agree": 5, "disagree": 0}, "on_each_pair's_order": {"agree": 8, "disagree": 1, "too_close_to_tell": 1}}, "HISS against HSE06": {"on_each_member's_sign": {"agree": 5, "disagree": 0}, "on_each_pair's_order": {"agree": 8, "disagree": 0, "too_close_to_tell": 2}, "mean_difference": 0.006, "mean_absolute_difference_as_percent_of_the_mean_size": 12.8, "mean_absolute_difference_in_changes_between_members_as_percent_of_their_mean_size": 15.0}, "r²SCAN against HSE06": {"on_each_member's_sign": {"agree": 5, "disagree": 0}, "on_each_pair's_order": {"agree": 9, "disagree": 0, "too_close_to_tell": 1}, "mean_difference": 0.006, "mean_absolute_difference_as_percent_of_the_mean_size": 10.7, "mean_absolute_difference_in_changes_between_members_as_percent_of_their_mean_size": 11.2}}}]}